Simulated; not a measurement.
{"formula": "Mo5Ge3", "space_group": "I4/mcm", "property": "plasma frequency and Fermi velocity", "method": {"name": "r²SCAN", "program": "The DFT code and BoltzTraP2 26.3.1", "known_error": "In our tests on 28 metals, its plasma frequencies missed the measured ones by 13% in the median and were mostly too high, most of all in the magnets Fe and FeSn, at 1.7 and 2.6 times the measured."}, "notes": ["BoltzTraP2 interpolated the bands from 240 irreducible k-points. The sums over the Fermi surface are at 300 K, without spin–orbit coupling. The plasma frequency is Drude's, unscreened. All electrons are taken to have one mean free path λ, which isn't calculated. Correlations that make electrons heavier are left out."], "structure": {"cell": {"a": 9.848, "c": 4.957}, "sites": [["Mo", "4b", 0, 0.5, 0.25], ["Mo", "16k", 0.0775, 0.2299, 0], ["Ge", "4a", 0, 0, 0.25], ["Ge", "8h", 0.1679, 0.6679, 0]], "relaxed_in": "r²SCAN", "starting_structure": "a calculated one from the Materials Project"}, "values": {"plasma_frequency_eV": 3.11, "rms_fermi_velocity_1e5_m_per_s": 3.21, "resistivity_times_mean_free_path_1e-16_ohm_m2": 17.3, "lowest_plasma_frequency_eV": 2.98, "highest_plasma_frequency_eV": 3.34, "resistivity_times_mean_free_path_along_best_axis_1e-16_ohm_m2": 14.7, "resistivity_times_mean_free_path_along_worst_axis_1e-16_ohm_m2": 18.9}, "ground_state": {"method": "r²SCAN", "program": "dft", "energy_above_hull_meV_per_atom": 47, "magnetic_order": "none"}, "notes_on_the_results": {"notes": ["The plasma frequency is 2.98 eV in the ab plane and 3.34 along c, with a root mean square of 3.11.", "The resistivity times λ is 18.9 × 10⁻¹⁶ Ω m² in the ab plane and 14.7 along c, with a harmonic mean of 17.3."]}, "run_times": {"this_property": ["r²SCAN single point with band energies, 5 runs (16 atoms, 180 k-points): from 7 s (bands at 42 k-points) to 33 s (bands at 240 k-points) on 16 vCPUs, summing to 1.8 min.", "BoltzTraP2, band interpolation and Boltzmann transport, 3 runs (16 atoms, 10 bands): from 4 s (42 irreducible k-points) to 5 s (240 irreducible k-points) on 4 vCPUs (AMD EPYC), summing to 13 s.", "Together these used 29 vCPU-minutes."]}}